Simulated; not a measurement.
{"formula": "Ag2BrCl4", "space_group": "C2/m", "property": "band gap", "method": {"name": "HSE06, without phonons or spin–orbit coupling, but for the values that name the coupling", "program": "dft", "known_error": "In our tests on 80 compounds of Cu or Ag, HSE06 missed the measured gap by 0.35 eV on average, and was usually too narrow."}, "notes": ["HSE06's band edges were sought on its k-mesh, at points where the ground state's bands lie at or near their edges, and where its own levels pointed to a narrower gap. So a place that symmetry doesn't fix is usually taken from those bands, and is only rough.", "The change that spin–orbit coupling makes to the gap is from HSE06 made self-consistent with it.", "Coordinates of k are in the reciprocal axes of the conventional cell."], "caution": "The crystal's structure or ground state is in some doubt; see the notes after the results.", "structure": {"cell": {"a": 12.732, "b": 7.777, "c": 7.665, "beta": 111.28}, "sites": [["Ag", "2a", 0, 0, 0], ["Ag", "2c", 0, 0, 0.5], ["Ag", "4e", 0.25, 0.25, 0], ["Br", "4i", 0.2808, 0, 0.5567], ["Cl", "4i", 0.2066, 0, 0.2106], ["Cl", "4i", 0.3563, 0, 0.8837], ["Cl", "8j", 0.0531, 0.2146, 0.7382]], "relaxed_in": "r²SCAN+rVV10", "starting_structure": "a calculated one from the Alexandria database"}, "values": {"band_gap_eV": 0.46, "gap_type": "indirect", "valence_top_at": "zone-boundary point k = (0, 0, 0.5)", "conduction_bottom_at": "near k = (0.22, 0.22, 0.4)", "least_direct_gap_eV": 0.49, "least_direct_gap_at": "zone-boundary point k = (0, 0, 0.5)", "band_gap_with_spin_orbit_eV": 0.45, "least_direct_gap_with_spin_orbit_eV": 0.49}, "ground_state": {"method": "r²SCAN+rVV10", "program": "dft", "energy_above_hull_meV_per_atom": 40, "band_gap_eV": 0.0, "magnetic_order": "none"}, "notes_on_the_results": {"notes": ["At their nearest, the two edges' k-points lie 0.21 Å⁻¹ apart.", "The remaining notes are on the crystal's structure and ground state.", "The crystal's relaxation moved far from the starting structure.", "The crystal's relaxation began in space group P-1 with 14 atoms in the primitive cell, and ended within 0.03 Å of the higher symmetry of space group C2/m.", "By the formula's charges, there are holes on its Ag or its anions, which r²SCAN+rVV10 may spread too far. So the real crystal may have moments or a gap, as most other salts with such holes do in our calculations."]}, "run_times": {"this_property": ["HSE06 single point with band energies, 2 runs (14 atoms, 48 k-points): 16 s (bands at 7 k-points) and 18 s (bands at 5 k-points) on 32 vCPUs (AMD EPYC).", "HSE06 single point with band energies, 4 runs (14 atoms): from 16 s (12 k-points, bands at 7 k-points) to 28 s (3×3×3 k-mesh, bands at 8 k-points) on 16 vCPUs, summing to 89 s.", "HSE06 single point (14 atoms, 48 k-points): 12 s on 32 vCPUs (AMD EPYC).", "HSE06 single point, 2 runs (14 atoms): 16 s (3×3×3 k-mesh) and 23 s (12 k-points) on 16 vCPUs.", "r²SCAN+SOC single point with band energies (14 atoms, 90 k-points, with a search for the band edges over many further k-points): 4 s on one H100 GPU.", "HSE06+SOC single point with band energies, 2 runs (14 atoms, 3×3×3 k-mesh): 2.0 min (bands at 3 k-points) and 2.6 min (bands at 7 k-points) on 32 vCPUs (AMD EPYC).", "r²SCAN single point, 2 runs (14 atoms): 12 s (3×3×3 k-mesh) and 41 s (294 k-points) on 4 vCPUs.", "r²SCAN single point with band energies (14 atoms, 144 k-points, bands at 374 k-points): 40 s on 16 vCPUs (Intel Xeon).", "Together these used 3.7 vCPU-hours and 4 s of an H100."]}}